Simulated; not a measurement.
{"formula": "Bi3SbO7", "space_group": "P-1", "property": "vacancy", "of": {"defect": "Bi vacancy", "site": ["Bi", "2i", 0.2647, 0.4962, 0.8777], "charge": 0}, "method": {"name": "r²SCAN supercell, relaxed in a fixed cell", "program": "dft", "known_error": "In 25 pure metals the vacancy's energy was 0.3 eV from the measured one on average and up to 1.1 eV off, and five vacancies other than O's in compounds with a gap were 0.2 to 1.1 eV too low; no alloy or metallic compound was checked, and of magnetic compounds only two oxides, whose O vacancies were 0.3 and 0.9 eV too high."}, "notes": ["It is in a supercell of 66 atoms that repeats every 10.0 Å.", "In the compound the chemical potential of Bi is at most its element's, and wherever it is lower, the vacancy costs less by as much.", "Only the neutral defect was calculated, though in a crystal with a gap a charged one may cost less.", "An element's sites are numbered in the order in which the structure lists them.", "The values leave out spin–orbit coupling.", "The remaining notes are on the crystal's structure and ground state.", "With spin–orbit coupling a gap in r²SCAN is usually too narrow, so it needn't be nearer the real one than the gap without."], "caution": "Some of these results are doubtful; see the notes after them.", "values": {"formation_energy_with_its_atom_put_in_its_element_eV": 5.31, "the_same_with_no_atom_moved_eV": 7.7, "element_as": "rhombohedral Bi (space group R-3m)", "change_of_net_moment_muB": 1.0}, "structure": {"cell": {"a": 6.643, "b": 7.032, "c": 7.62, "alpha": 73.5, "beta": 89.24, "gamma": 75.84}, "sites": [["Bi", "2i", 0.2611, 0.543, 0.3678], ["Bi", "2i", 0.2647, 0.4962, 0.8777], ["Bi", "2i", 0.4883, 0.009, 0.2557], ["Sb", "1a", 0, 0, 0], ["Sb", "1b", 0, 0, 0.5], ["O", "2i", 0.0942, 0.9279, 0.2687], ["O", "2i", 0.1118, 0.7026, 0.6189], ["O", "2i", 0.1141, 0.7017, 0.0355], ["O", "2i", 0.2738, 0.0576, 0.524], ["O", "2i", 0.2741, 0.0499, 0.9424], ["O", "2i", 0.4703, 0.3775, 0.1839], ["O", "2i", 0.4722, 0.3381, 0.6371]], "relaxed_in": "r²SCAN", "starting_structure": "a measured one from the Crystallography Open Database"}, "ground_state": {"method": "r²SCAN", "program": "dft", "energy_above_hull_meV_per_atom": 0, "magnetic_order": "none"}, "notes_on_the_results": {"notes": ["Of the sites that DFT relaxed, the cheapest is Bi2.", "Relaxing moves the nearest atoms: 4 O by between 0.55 Å inwards and 0.11 Å outwards. That counts only the distance from the site, and the whole move is up to 1.46 Å. The distances that shorten by 0.4 Å or more, to under 3.6 Å, are 1 O–O from 3.02 to 1.31 Å, 1 O–Sb from 4.15 to 2.99 Å, 1 Bi–O from 4.11 to 3.44 Å, 1 O–O from 3.22 to 2.65 Å, 1 O–O from 3.30 to 2.82 Å and 1 O–O from 4.48 to 3.30 Å.", "The crystal's gap in r²SCAN is 2.84 eV, and the vacancy leaves 1.0 empty states in it, about 1.3 eV above the valence band.", "Many real oxides, nitrides and halides trap a hole on one or two anions beside a cation's vacancy, and a functional without exact exchange tends to spread it. So such a vacancy's empty levels may lie much deeper in the gap, and nothing here shows that it is a shallow acceptor.", "A learned potential (PET-OMat) gave DFT its first guesses. It also pushed the atoms around this vacancy to look for other minima, and the lowest that it reached in that way led DFT to the form that counts. Such a search can miss a still lower one. 24 further starting structures for DFT had a new bond between two of the vacancy's anions, or one anion moved into the empty site. Those gave no clearly lower form. Also relaxed: Bi1 from its first guess, at the same energy (its largest move is O's 0.63 Å and its shortest new contact is Bi–O at 2.17 Å); Bi1 from a pushed guess, 0.07 eV higher (its largest move is O's 1.40 Å and its shortest new contact is Bi–O at 2.10 Å); Bi2 from its first guess, 0.16 eV higher (its largest move is O's 0.59 Å and its shortest new contact is Bi–O at 2.06 Å); Bi1 from a starting structure with bonded anions, 0.36 eV higher; Bi1 from a starting structure with bonded anions, 0.52 eV higher; Bi3 from its first guess, 0.54 eV higher; Bi2 from a starting structure with bonded anions, 0.70 eV higher; Bi3 from a starting structure with bonded anions, 0.71 eV higher; Bi1 from a starting structure with an anion in the empty site, 0.74 eV higher; Bi1 from a starting structure with an anion in the empty site, 0.80 eV higher; Bi2 from a starting structure with bonded anions, 0.85 eV higher; Bi2 from a starting structure with an anion in the empty site, 0.93 eV higher; and 14 more.", "The remaining notes are on the crystal's structure and ground state.", "Without spin–orbit coupling, a wide gap in r²SCAN of an oxide of Bi is typically within about 10% of the measured edge of absorption."]}, "run_times": {"this_property": ["The learned potential PET-OMat, relaxations of a supercell with a vacancy (65 atoms, 3 defect positions): 2.7 min on 16 vCPUs (AMD EPYC).", "r²SCAN relaxation in a fixed cell, 67 runs (8 k-points): from 38 s (66 atoms, 7 steps) to 4.0 min (65 atoms, spin-polarised, 25 steps) on 16 vCPUs (AMD EPYC), summing to 86 min.", "r²SCAN single point, 73 runs: from 12 s (22 atoms, 54 k-points) to 88 s (65 atoms, 18 k-points, spin-polarised) on 16 vCPUs (AMD EPYC), summing to 46 min.", "r²SCAN single point (22 atoms, 24 k-points): 14 s on 4 vCPUs (AMD EPYC).", "Together these used 36 vCPU-hours.", "Its runs, timed or not, include those on the perfect crystal, but not any shared ones behind its element's energy."]}}